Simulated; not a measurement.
{"formula": "SbF5", "space_group": "C2/c", "property": "band gap under pressure", "method": {"name": "r²SCAN+rVV10, from cells of slightly less and more volume with the shape and atoms relaxed, at 0 K", "program": "dft", "known_error": "In our tests of r²SCAN on nine mostly stiff crystals without moments, the gap's dE/d ln V was on average 1.0 eV from the measured one and its dE/dP 7 meV per GPa, though a soft crystal's error per GPa can be many times that."}, "notes": ["Its molecules, chains or layers are only weakly bound to one another, so the modulus, and any slope per GPa, is rough.", "The slopes leave out spin–orbit coupling, which can change them.", "The remaining notes are on the crystal's structure and ground state.", "The gap of a halide in r²SCAN+rVV10 is typically 25 to 35% too narrow, by our tests."], "caution": "Some of these results are doubtful; see the notes after them.", "structure": {"cell": {"a": 5.103, "b": 9.322, "c": 7.251, "beta": 106.2}, "sites": [["Sb", "4c", 0.25, 0.25, 0], ["F", "4e", 0, 0.6739, 0.25], ["F", "8f", 0.039, 0.1511, 0.4509], ["F", "8f", 0.1766, 0.4072, 0.1342]], "relaxed_in": "r²SCAN+rVV10", "starting_structure": "a calculated one from the Alexandria database"}, "values": {"gap_slope_with_pressure_meV_per_GPa": -23.8, "gap_slope_with_log_volume_eV": 0.45, "least_direct_gap_slope_with_log_volume_eV": 0.68, "hydrostatic_bulk_modulus_GPa": 19.0}, "ground_state": {"method": "r²SCAN+rVV10", "program": "dft", "energy_above_hull_meV_per_atom": 10, "band_gap_eV": 4.81, "band_gap_with_spin_orbit_eV": 4.82, "magnetic_order": "none"}, "notes_on_the_results": {"notes": ["With 2% less and more volume (steps of 0.02 in ln V), and the shape and atoms relaxed, the pressure changes by +0.42 and −0.34 GPa, which is a bulk modulus of 19.0 GPa. Each 1% of volume changes a by 0.41%, b by 0.43% and c by 0.24%, and the angles too.", "The r²SCAN+rVV10 gap changes by −8 meV when squeezed and by +10 meV when stretched, so dE/d ln V is 0.45 eV and dE/dP is −23.8 meV per GPa.", "The least direct gap changes by −13 meV when squeezed and by +14 meV when stretched, so its dE/d ln V is 0.68 eV and its dE/dP is −35.7 meV per GPa.", "A slope of under 1 eV in the volume is within the method's error, so even its sign is unsure.", "The remaining notes are on the crystal's structure and ground state.", "The crystal's relaxation began in space group P2_1/c with 24 atoms in the primitive cell, and ended within 0.03 Å of the higher symmetry of space group C2/c.", "The crystal lies 10 meV per atom above another structure of this formula, one built by analogy with a form of BiF₅, in space group I4/m."]}, "run_times": {"this_property": ["r²SCAN+rVV10 relaxation in a fixed cell, 9 runs (12 atoms, 245 k-points): from 6 s (2 steps) to 30 s (4 steps) on 16 vCPUs, summing to 1.8 min.", "r²SCAN+rVV10 single point with band energies, 3 runs (12 atoms, 75 k-points): from 3 s (bands at 71 k-points) to 6 s (bands at 68 k-points) on 16 vCPUs, summing to 15 s.", "Together these used 33 vCPU-minutes."]}}